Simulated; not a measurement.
{"series": "Al(CH3CH(CH2)CH3)(MeCp)* → Al(MeCp)* + CH3CH(CH2)CH3* (CH3CH(CH2)CH3 is isobutyl, C4H9) (MeCp is methylcyclopentadienyl, C6H7), on the clean faces of conductors", "what_changes": "the face", "about": "These values are gathered from the members' own records, and the series may have further members that aren't given here. A pair of members is compared in the methods that have both. The methods disagree on it if two put it in opposite orders, each by more than any stated margin, and it's otherwise too close to tell if one is within that margin. Signs are counted likewise. A percentage is null where the mean size is within the margin. Agreement between methods doesn't show that they're right.", "quantities": [{"quantity": "the reaction's energy, in eV", "methods_and_checks": ["Plane-wave PAW DFT. rev-vdW-DF2 made the structures and vibrations, from starts that learned potentials proposed, and r²SCAN+rVV10, optB88-vdW and RPBE are single points on those structures. optB88-vdW is close kin to rev-vdW-DF2, so their agreement shows little, and RPBE has no dispersion, so it binds large fragments too weakly. A star marks what is adsorbed. Each fragment is alone in its cell on a clean face, where a film that grows is crowded and rough. Energies are electronic, with no zero-point energy unless they say so. Against 9 binding energies of H, O and small molecules on Ru, Rh and Ir, derived from measurements, the mean absolute error was 0.33 eV (29% of the mean size) in rev-vdW-DF2, 0.49 (43%) in r²SCAN+rVV10, 0.33 (29%) in optB88-vdW and 0.29 (25%) in RPBE. In rev-vdW-DF2, all of them were too strong. RPBE's error is mostly that of NH₃ and two alkanes, which it binds too weakly or not at all. In rev-vdW-DF2, 7 differences between them of over 0.2 eV (0.61 on average) were 25% off, and 100% had the right sign. So rev-vdW-DF2 missed our pass mark (0.2 eV and 25%, with differences under 50% off and 85% right in sign). Trends between faces are barely tested. No measured case had a halogen, a precursor or a large ligand, or was on Mo or a compound. In all 26 whole reactions that were checked against tabulated enthalpies (of metal halides, carbonyls and RuO₄), all four methods put the way from the gaseous precursor to the film too far uphill, by a mean 1.6 to 1.9 eV a molecule (47% to 57% of the mean size). Their spread doesn't show this error, and how it's shared among the steps is unknown."], "members": [{"member": "Al₃Sc(111)", "rev-vdW-DF2": -0.14, "r²SCAN+rVV10": -0.31, "optB88-vdW": -0.03, "RPBE": -0.38}, {"member": "D0₂₃-ZrAl₃(110)", "rev-vdW-DF2": -0.17, "r²SCAN+rVV10": -0.2, "optB88-vdW": -0.14, "RPBE": -0.41}], "agreement": {"margin": 0.05, "all methods but RPBE": {"on_each_member's_sign": {"agree": 1, "disagree": 0, "too_close_to_tell": 1}, "on_each_pair's_order": {"agree": 0, "disagree": 1}}, "all methods": {"on_each_member's_sign": {"agree": 1, "disagree": 0, "too_close_to_tell": 1}, "on_each_pair's_order": {"agree": 0, "disagree": 1}}, "r²SCAN+rVV10 against rev-vdW-DF2": {"on_each_member's_sign": {"agree": 2, "disagree": 0}, "on_each_pair's_order": {"agree": 0, "disagree": 0, "too_close_to_tell": 1}, "mean_difference": -0.1, "mean_absolute_difference_as_percent_of_the_mean_size": 64.5, "mean_absolute_difference_in_changes_between_members_as_percent_of_their_mean_size": null}, "optB88-vdW against rev-vdW-DF2": {"on_each_member's_sign": {"agree": 1, "disagree": 0, "too_close_to_tell": 1}, "on_each_pair's_order": {"agree": 0, "disagree": 0, "too_close_to_tell": 1}, "mean_difference": 0.07, "mean_absolute_difference_as_percent_of_the_mean_size": 45.2, "mean_absolute_difference_in_changes_between_members_as_percent_of_their_mean_size": null}, "RPBE against rev-vdW-DF2": {"on_each_member's_sign": {"agree": 2, "disagree": 0}, "on_each_pair's_order": {"agree": 0, "disagree": 0, "too_close_to_tell": 1}, "mean_difference": -0.24, "mean_absolute_difference_as_percent_of_the_mean_size": 154.8, "mean_absolute_difference_in_changes_between_members_as_percent_of_their_mean_size": null}}}, {"quantity": "the barrier, as the rise from the reactants to the highest of them, the top and the products, in eV", "methods_and_checks": ["Plane-wave PAW DFT. rev-vdW-DF2 made the structures and vibrations, from starts that learned potentials proposed, and r²SCAN+rVV10, optB88-vdW and RPBE are single points on those structures. optB88-vdW is close kin to rev-vdW-DF2, so their agreement shows little, and RPBE has no dispersion, so it binds large fragments too weakly. A star marks what is adsorbed. Each fragment is alone in its cell on a clean face, where a film that grows is crowded and rough. Energies are electronic, with no zero-point energy unless they say so. Against 15 barriers of small molecules on Ru, Rh, Ir and NiAl, derived from measurements (three are those of functionals that match molecular beams, one of them RPBE), the mean absolute error was 0.41 eV (46% of the mean size) in rev-vdW-DF2, 0.50 (55%) in r²SCAN+rVV10, 0.35 (39%) in optB88-vdW and 0.16 (18%) in RPBE. On average rev-vdW-DF2 put the 7 from the gas 0.56 eV (77%) too low, the 5 splittings on the surface 0.29 eV (31%) too low and the 3 recombinations 0.28 eV (22%) too high. In rev-vdW-DF2, 29 differences between them of over 0.2 eV (0.87 on average) were 58% off, and 86% had the right sign. So rev-vdW-DF2 missed our pass mark (0.2 eV and 25%, with differences under 50% off and 85% right in sign). RPBE met it. Trends between faces are barely tested. No measured case had a halogen, a precursor or a large ligand, or was on Mo or a silicide. In all 26 whole reactions that were checked against tabulated enthalpies (of metal halides, carbonyls and RuO₄), all four methods put the way from the gaseous precursor to the film too far uphill, by a mean 1.6 to 1.9 eV a molecule (47% to 57% of the mean size). Their spread doesn't show this error, and how it's shared among the steps is unknown."], "members": [{"member": "Al₃Sc(111)", "rev-vdW-DF2": 0.69, "r²SCAN+rVV10": 0.67, "optB88-vdW": 0.75, "RPBE": 0.68}, {"member": "D0₂₃-ZrAl₃(110)", "note": "On a rigid slab the saddle has no imaginary mode, so its lowest one is left out of the rates.", "rev-vdW-DF2": 0.14, "r²SCAN+rVV10": 0.13, "optB88-vdW": 0.18, "RPBE": 0.25}], "agreement": {"margin": 0.05, "all methods but RPBE": {"on_each_member's_sign": {"agree": 2, "disagree": 0}, "on_each_pair's_order": {"agree": 1, "disagree": 0}}, "all methods": {"on_each_member's_sign": {"agree": 2, "disagree": 0}, "on_each_pair's_order": {"agree": 1, "disagree": 0}}, "r²SCAN+rVV10 against rev-vdW-DF2": {"on_each_member's_sign": {"agree": 2, "disagree": 0}, "on_each_pair's_order": {"agree": 1, "disagree": 0}, "mean_difference": -0.015, "mean_absolute_difference_as_percent_of_the_mean_size": 3.6, "mean_absolute_difference_in_changes_between_members_as_percent_of_their_mean_size": 1.8}, "optB88-vdW against rev-vdW-DF2": {"on_each_member's_sign": {"agree": 2, "disagree": 0}, "on_each_pair's_order": {"agree": 1, "disagree": 0}, "mean_difference": 0.05, "mean_absolute_difference_as_percent_of_the_mean_size": 12.0, "mean_absolute_difference_in_changes_between_members_as_percent_of_their_mean_size": 3.6}, "RPBE against rev-vdW-DF2": {"on_each_member's_sign": {"agree": 2, "disagree": 0}, "on_each_pair's_order": {"agree": 1, "disagree": 0}, "mean_difference": 0.05, "mean_absolute_difference_as_percent_of_the_mean_size": 14.5, "mean_absolute_difference_in_changes_between_members_as_percent_of_their_mean_size": 21.8}}}]}